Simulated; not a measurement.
{"title": "Zr dissolved in Nb₄N₃", "series": ["Guests in Nb₄N₃, on the Nb site", "Zr in conducting nitrides, on a metal's site"], "method": "Plane-wave PAW DFT in our DFT code, in a neutral periodic cell of the ideal crystal, of fixed size, at 0 K, with no zero-point energy or spin–orbit coupling. The learned potential PET-OMat-S 1.0 proposed starting structures, and gives none of the values. r²SCAN relaxed them with quicker settings: a 2×2×2 k-mesh, a smearing of 0.2 eV, coarser grids, larger cores for a host's late metals, and plane waves that fade out around 390 eV. r²SCAN's energies are single points at those structures, on a 6×6×6 mesh (interpolated from a coarser one) with that cutoff at 510 eV and a search for lower electronic and magnetic states, and are extrapolated from a smearing of 0.1 eV to none. PBEsol, RPBE and optB86b-vdW gave single points on the coarse mesh, with spin only where r²SCAN has moments and with those structures stretched to each one's own lattice, and take r²SCAN's correction for the mesh.", "definitions": "A solution energy is that of putting one guest atom in the crystal, and is positive where that costs energy. The guest comes from hexagonal close-packed Zr. A removed host atom goes to a reservoir at either of two limits. Each is where the host meets that pure element (body-centred cubic Nb; N₂ gas) or, if that comes first, where the other element's vacancies cost nothing. Each method has its own limits, which are named as in r²SCAN. These are outer bounds, which ignore antisites, the host's other compounds and any that the guest would form. A relaxation volume is by how much the defect would swell the crystal at a fixed shape (which the bulk modulus also assumes), from the cell's pressure. The strain energy is roughly what that swelling would take off the solution energy, and hasn't been taken off. A route's highest saddle includes the making of any vacancy, and so is its activation energy in equilibrium, along its easiest direction. Routes and sites that aren't listed aren't compared, and may be lower.", "known_errors": "These solution energies haven't been checked against measurements. In compounds, activation energies were on average 51% off the measured ones, and 9 of 10 were too high. That misses our mark for the values. In tests, a final mesh 1.6 times as dense moved 9 solution energies by 0.03 eV on average (0.9% of their size, and 0.06 eV at most). Cells of twice the size moved 15 solution energies by 0.05 eV on average (1.4% of their size, and 0.19 eV at most). VASP in our DFT code's place moved 9 solution energies by 0.01 eV on average (0.3% of their size, and 0.03 eV at most).", "host": {"name": "Nb₄N₃", "structure": "Nb₄N₃ type, which is rock salt with ordered vacancies on a quarter of the nitrogen sites", "space_group": "I4/mmm (139)", "r²SCAN lattice constants, Å": [4.396, 4.396, 8.615], "r²SCAN bulk modulus, GPa": 299, "supercell": "112 sites, at least 12.31 Å from their images", "formation energy, eV per atom": {"r²SCAN": -1.13, "PBEsol": -1.17, "RPBE": -0.84, "optB86b-vdW": -1.16}, "r²SCAN mean Bader charges, e": {"Nb": 1.36, "N": -1.82}, "r²SCAN chemical potentials, in eV from the pure elements'": {"Nb-rich (where N vacancies cost nothing)": {"Nb": -0.1, "N": -2.51}, "N-rich (where Nb vacancies cost nothing)": {"Nb": -1.73, "N": -0.34}}}, "sites": {"on the Nb site": {"solution energy, eV": {"against pure Nb": {"r²SCAN": -1.14, "PBEsol": -1.05, "RPBE": -1.05, "optB86b-vdW": -1.09}, "Nb-rich (where N vacancies cost nothing)": {"r²SCAN": -1.24, "PBEsol": -1.06, "RPBE": -1.13, "optB86b-vdW": -1.11}, "N-rich (where Nb vacancies cost nothing)": {"r²SCAN": -2.87, "PBEsol": -3.1, "RPBE": -2.5, "optB86b-vdW": -3.12}}, "agreement": "r²SCAN, PBEsol, RPBE and optB86b-vdW put its value against pure Nb from -1.14 to -1.05 eV, a spread of 8% of r²SCAN's value.", "in r²SCAN": {"guest's nearest atoms' distances, Å": {"N": [2.22, 2.22, 2.22, 2.22, 2.22]}, "guest's Bader charge, e": 1.86, "guest's Bader volume, Å³": 11.5, "guest's moment, μB": 0.0, "relaxation volume, Å³": 2.9, "those distances in the perfect crystal, Å": {"N": [2.2, 2.2, 2.2, 2.2, 2.23]}, "guest's distance from the site, Å": 0.03, "largest move of a host atom, Å": 0.05, "strain energy of the fixed cell, eV": 0.01, "atoms around the guest (x y z from it, Å)": "N -2.22 0.00 0.04; N 0.00 0.00 2.22; N 2.22 0.00 0.04; N 0.00 -2.22 0.04; N 0.00 2.22 0.04; Nb 0.00 2.24 -2.13; Nb 2.24 0.00 -2.13; Nb 0.00 -2.24 -2.13; Nb -2.24 0.00 -2.13; Nb 0.00 2.21 2.20; Nb -2.21 0.00 2.20; Nb 0.00 -2.21 2.21; Nb 2.21 0.00 2.21; Nb -2.21 2.21 0.12; Nb 2.21 -2.21 0.12; Nb -2.21 -2.21 0.12; Nb 2.21 2.21 0.12", "each Wyckoff site's energy over the lowest, with the quicker settings, eV": [["4c", 0.59], ["4e", 0.0]]}}}, "compared": {"Nb-rich (where N vacancies cost nothing)": {"each route's highest saddle over the guest on its lowest site, eV": {"by Nb vacancies": {"r²SCAN": 5.65, "PBEsol": 6.03, "RPBE": 5.08, "optB86b-vdW": 5.85}}}, "N-rich (where Nb vacancies cost nothing)": {"each route's highest saddle over the guest on its lowest site, or in a pair with a vacancy where that lies lower, eV": {"by Nb vacancies": {"r²SCAN": 4.07, "PBEsol": 3.99, "RPBE": 3.76, "optB86b-vdW": 3.86}}, "such a pair's depth under the lowest site, with its vacancy paid for and with no clusters, eV": {"on Nb sites": {"r²SCAN": 0.05, "PBEsol": -0.1, "RPBE": 0.05, "optB86b-vdW": 0.01}}}}, "run_times": ["r²SCAN relaxation of the perfect supercell, in our DFT code (112 atoms): 61 s on 16 vCPUs (AMD EPYC).", "r²SCAN single points at the full cutoff, on the fine mesh with a search for lower electronic states, and on the coarse mesh, in our DFT code (112 atoms): 877 s on 16 vCPUs (AMD EPYC).", "single points in PBEsol, RPBE, optB86b-vdW, in our DFT code (112 atoms): 143 s on 8 vCPUs (AMD EPYC).", "relaxations of a reference crystal or molecule in each functional, in our DFT code, 8 runs (1 to 7 atoms): 7 to 106 s each on 8 vCPUs (AMD EPYC).", "a search for single sites' forms with the learned potential PET-OMat-S 1.0, which only proposes structures (112 atoms): 88 s on 4 vCPUs (AMD EPYC).", "r²SCAN relaxations of one site, in our DFT code (112 atoms): 160 s on 8 vCPUs (AMD EPYC 9755).", "r²SCAN single points at the full cutoff, on the fine mesh with a search for lower electronic states, and on the coarse mesh, in our DFT code (112 atoms): 42 s on one H100.", "single points in PBEsol, RPBE, optB86b-vdW, in our DFT code (112 atoms): 16 s on one H100."]}